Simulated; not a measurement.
{"material": "amorphous B₀.₈Mg₀.₂O₁.₂N₀.₁₃ on GaN", "family": "amorphous insulators on GaN and silicon carbide", "design": {"channel": "GaN", "host": "B", "guest": "Mg", "share": 0.2, "nitrogen": 0.1}, "what": "one cell of amorphous B₀.₈Mg₀.₂O₁.₂N₀.₁₃", "formula": "Mg12B48N8O72", "method": "Quenched from the melt with the learned potential PET-MAD, which also gave the vibrations, and relaxed with its cell in r²SCAN (our DFT code). The gap with vibrations is from one snapshot, so its difference from the gap at rest is noisy. A gap is at Γ. It passes over one filled level for every 20 anions, and up to as many empty ones that are spread over fewer than ten atoms. The optical permittivity is from r²SCAN in VASP.", "check_against_measurements": {"summary": "Barriers for holes were compared with 18 photoemission values from three groups, mostly of simple oxides on GaN. A change of insulator within one group's values was 0.63 eV off, against 1.03 eV for predicting no change, but among the metal oxides alone it was hardly better than predicting no change. Barriers for electrons failed the same check (1.6 eV off, no better than no change), and oxynitrides, the interface's own dipole and the other properties are unchecked.", "properties": {"barrier for holes": {"bar": "missed, with an error in a change of 0.63 eV, where 0.5 was allowed and predicting no change gives 1.03", "least_change_taken_as_resolved": "0.65 eV"}}, "failed": {"barrier for electrons": "an error in a change of 1.63 eV, against a bar of 0.50 and 1.60 for predicting no change"}}, "known_limit": "Against 12 measured cases on GaN and SiC, ten of this method's conduction edges were within about 0.8 eV, as often high as low. MgO's was about 3 eV too low, and that of an oxide of Al and Ti 1.5 eV too high. So a change in the barrier for electrons between insulators was no better than predicting none.", "caveats": ["By our own rule, a cell is partly crystallised if its cations' strongest Bragg peak is over half a perfect crystal's. Glassy ones have 0.15 to 0.4 of it, and some lie between.", "The hybrid's gaps of these glasses can miss those of real films by about 2 eV either way. Silica's is 9.9 eV against a measured 8.9 (Afanas'ev and Stesmans, 2000), and MgO's barriers on GaN are 2.3 eV for holes and 0.1 for electrons, against a measured 1.2 and 2.8 (Supardan and colleagues, 2019)."], "quench_ps": 14.4, "partly_crystallised": false, "density_g_cm3": 2.074, "optical_permittivity_zz": 2.331, "gap_ev": {"r2scan": 4.636, "hse06": 5.627, "dielectric_dependent_pbe0": 7.966, "dielectric_dependent_pbe0_with_vibrations": 7.316}, "cations": {"B": {"anions_around": 2.958, "median_bond_angstrom": 1.378}, "Mg": {"anions_around": 4.667, "median_bond_angstrom": 2.055}}, "largest_force_left_ev_angstrom": 0.042, "structure_from_learned_potential": {"lattice_angstrom": [[12.067, 0.0, 0.0], [0.0, 12.067, 0.0], [0.0, 0.0, 12.067]], "sites_fractional": [["O", 0.1328, 0.4992, 0.6582], ["Mg", 0.0023, 0.4311, 0.3467], ["Mg", 0.398, 0.8713, 0.0909], ["B", 0.204, 0.2443, 0.5363], ["B", 0.5519, 0.0474, 0.1589], ["Mg", 0.0948, 0.6718, 0.6961], ["B", 0.4551, 0.2988, 0.8563], ["B", 0.0281, 0.5327, 0.1726], ["O", 0.1063, 0.4549, 0.1979], ["O", 0.0829, 0.7234, 0.5303], ["O", 0.5705, 0.1307, 0.2357], ["O", 0.5036, 0.5345, 0.6749], ["O", 0.2221, 0.7715, 0.7559], ["O", 0.69, 0.2186, 0.6025], ["B", 0.8203, 0.4961, 0.0009], ["Mg", 0.6884, 0.7691, 0.3472], ["B", 0.5369, 0.562, 0.4096], ["B", 0.4528, 0.8705, 0.8508], ["O", 0.9608, 0.5725, 0.6502], ["O", 0.8862, 0.7249, 0.5526], ["B", 0.149, 0.8466, 0.8104], ["B", 0.6453, 0.3271, 0.6077], ["O", 0.8974, 0.4118, 0.9946], ["O", 0.3287, 0.6254, 0.7126], ["B", 0.8248, 0.1998, 0.2007], ["B", 0.3844, 0.5397, 0.6716], ["O", 0.0008, 0.2501, 0.0273], ["O", 0.9854, 0.9141, 0.1764], ["O", 0.9556, 0.124, 0.4319], ["B", 0.2932, 0.2485, 0.3633], ["B", 0.6319, 0.2343, 0.941], ["B", 0.8397, 0.6038, 0.2637], ["O", 0.455, 0.172, 0.6393], ["O", 0.3526, 0.267, 0.8828], ["O", 0.1744, 0.2965, 0.9526], ["O", 0.9682, 0.8767, 0.4649], ["Mg", 0.9243, 0.0016, 0.5679], ["O", 0.2327, 0.6172, 0.4599], ["O", 0.2642, 0.3567, 0.354], ["O", 0.8586, 0.2986, 0.1548], ["N", 0.83, 0.5931, 0.9346], ["B", 0.9799, 0.7771, 0.5141], ["O", 0.048, 0.2082, 0.8349], ["O", 0.5375, 0.7584, 0.1164], ["B", 0.7312, 0.9535, 0.4062], ["B", 0.849, 0.1199, 0.3931], ["O", 0.992, 0.0946, 0.6829], ["O", 0.4136, 0.7667, 0.818], ["B", 0.4246, 0.4797, 0.0931], ["B", 0.726, 0.9846, 0.704], ["N", 0.6, 0.3343, 0.4966], ["Mg", 0.9182, 0.9124, 0.83], ["B", 0.7661, 0.6989, 0.9262], ["B", 0.54, 0.4415, 0.7322], ["O", 0.185, 0.0229, 0.0564], ["O", 0.6003, 0.1414, 0.428], ["O", 0.6329, 0.9801, 0.6398], ["B", 0.7766, 0.1194, 0.8514], ["B", 0.3267, 0.7271, 0.7637], ["B", 0.8648, 0.6253, 0.6065], ["O", 0.8273, 0.9414, 0.0553], ["B", 0.0707, 0.2521, 0.936], ["Mg", 0.5359, 0.0745, 0.7425], ["B", 0.6158, 0.8806, 0.5699], ["O", 0.0379, 0.2712, 0.3242], ["B", 0.4675, 0.6703, 0.1076], ["O", 0.4608, 0.3743, 0.089], ["O", 0.7295, 0.4867, 0.067], ["O", 0.4939, 0.5638, 0.1284], ["B", 0.7565, 0.0135, 0.108], ["O", 0.544, 0.2238, 0.8661], ["O", 0.8236, 0.937, 0.6915], ["B", 0.2906, 0.6115, 0.0335], ["O", 0.1199, 0.1915, 0.4867], ["O", 0.5952, 0.6471, 0.4264], ["B", 0.1672, 0.704, 0.4451], ["B", 0.9189, 0.6572, 0.8923], ["O", 0.6332, 0.3856, 0.7019], ["B", 0.034, 0.4969, 0.596], ["O", 0.4437, 0.9645, 0.8004], ["B", 0.6323, 0.2185, 0.5015], ["O", 0.3295, 0.4543, 0.6222], ["O", 0.7372, 0.2052, 0.9133], ["O", 0.0149, 0.447, 0.5018], ["Mg", 0.6239, 0.6547, 0.6017], ["O", 0.8633, 0.7574, 0.8727], ["N", 0.4728, 0.4742, 0.403], ["O", 0.7677, 0.9228, 0.3035], ["O", 0.6998, 0.0565, 0.7956], ["B", 0.9774, 0.1346, 0.7818], ["O", 0.8103, 0.1901, 0.314], ["B", 0.0384, 0.2017, 0.4103], ["O", 0.2021, 0.6384, 0.9727], ["N", 0.6546, 0.8852, 0.4601], ["O", 0.1917, 0.3114, 0.6217], ["O", 0.7358, 0.5445, 0.2572], ["B", 0.0903, 0.6182, 0.9805], ["B", 0.5541, 0.1835, 0.3311], ["O", 0.0489, 0.8422, 0.7637], ["O", 0.7635, 0.5892, 0.6233], ["B", 0.9155, 0.3189, 0.0577], ["B", 0.2271, 0.8318, 0.2817], ["B", 0.5695, 0.3464, 0.1129], ["O", 0.5688, 0.7965, 0.6234], ["O", 0.4975, 0.283, 0.336], ["O", 0.8861, 0.094, 0.8496], ["B", 0.7027, 0.4753, 0.1761], ["B", 0.9436, 0.9362, 0.0792], ["O", 0.8018, 0.1144, 0.1339], ["O", 0.7898, 0.0455, 0.4562], ["O", 0.499, 0.8613, 0.9597], ["O", 0.0364, 0.5957, 0.0734], ["O", 0.0109, 0.9465, 0.9819], ["O", 0.6199, 0.2723, 0.0454], ["Mg", 0.2851, 0.0538, 0.1764], ["O", 0.322, 0.5042, 0.0514], ["Mg", 0.3045, 0.4814, 0.4493], ["Mg", 0.1647, 0.3127, 0.226], ["O", 0.6244, 0.3947, 0.1987], ["B", 0.5234, 0.3668, 0.4116], ["B", 0.5794, 0.7879, 0.0001], ["O", 0.4461, 0.0188, 0.1364], ["N", 0.3153, 0.2139, 0.4836], ["O", 0.3603, 0.6967, 0.0705], ["B", 0.3918, 0.1908, 0.56], ["O", 0.4756, 0.405, 0.8177], ["N", 0.9375, 0.5449, 0.244], ["B", 0.217, 0.4141, 0.6756], ["O", 0.2321, 0.3984, 0.7931], ["B", 0.251, 0.3226, 0.871], ["N", 0.1717, 0.7788, 0.3545], ["B", 0.1291, 0.9614, 0.9857], ["O", 0.287, 0.8881, 0.2126], ["O", 0.6422, 0.9982, 0.1068], ["O", 0.1862, 0.9025, 0.9016], ["O", 0.8299, 0.7096, 0.3], ["O", 0.0319, 0.6406, 0.8825], ["N", 0.6675, 0.7424, 0.952], ["O", 0.2717, 0.1819, 0.2744], ["Mg", 0.9185, 0.8517, 0.3048]]}, "structure_after_r2scan": {"lattice_angstrom": [[12.171, -0.07, -0.022], [-0.07, 12.446, -0.093], [-0.022, -0.093, 10.965]], "sites_fractional": [["O", 0.1248, 0.4901, 0.6601], ["Mg", 0.9766, 0.4012, 0.3375], ["Mg", 0.4235, 0.8727, 0.1082], ["B", 0.1974, 0.2366, 0.5411], ["B", 0.5566, 0.0564, 0.1434], ["Mg", 0.1017, 0.6591, 0.6848], ["B", 0.4446, 0.2969, 0.865], ["B", 0.0267, 0.5289, 0.1843], ["O", 0.084, 0.4363, 0.196], ["O", 0.0773, 0.7074, 0.5077], ["O", 0.5771, 0.1176, 0.2462], ["O", 0.4907, 0.5335, 0.6836], ["O", 0.2289, 0.7725, 0.7342], ["O", 0.7055, 0.2515, 0.6214], ["B", 0.8313, 0.4901, 0.9983], ["Mg", 0.6785, 0.7653, 0.3062], ["B", 0.5204, 0.556, 0.4002], ["B", 0.4632, 0.8565, 0.8518], ["O", 0.9579, 0.567, 0.6482], ["O", 0.8869, 0.7199, 0.554], ["B", 0.1506, 0.8444, 0.7844], ["B", 0.6528, 0.3528, 0.6237], ["O", 0.9081, 0.4095, 0.9932], ["O", 0.3159, 0.6159, 0.7247], ["B", 0.8207, 0.2078, 0.2106], ["B", 0.3734, 0.5329, 0.6805], ["O", 0.9917, 0.2435, 0.0361], ["O", 0.9827, 0.9364, 0.1665], ["O", 0.9489, 0.1095, 0.4369], ["B", 0.2864, 0.2468, 0.3507], ["B", 0.621, 0.2419, 0.9478], ["B", 0.8429, 0.61, 0.2631], ["O", 0.4498, 0.164, 0.6449], ["O", 0.3431, 0.2636, 0.8948], ["O", 0.1711, 0.2901, 0.9854], ["O", 0.9698, 0.8653, 0.4566], ["Mg", 0.9257, 0.9855, 0.5641], ["O", 0.2316, 0.6117, 0.4397], ["O", 0.2537, 0.3496, 0.3416], ["O", 0.8542, 0.3067, 0.1686], ["N", 0.8492, 0.5888, 0.9375], ["B", 0.9792, 0.7663, 0.5042], ["O", 0.0676, 0.187, 0.8412], ["O", 0.5584, 0.7616, 0.1541], ["B", 0.7225, 0.9433, 0.3912], ["B", 0.8407, 0.1119, 0.4007], ["O", 0.9996, 0.047, 0.7093], ["O", 0.4134, 0.7585, 0.8211], ["B", 0.4306, 0.4943, 0.1121], ["B", 0.7218, 0.9901, 0.7047], ["N", 0.6016, 0.3485, 0.5039], ["Mg", 0.9285, 0.8994, 0.8114], ["B", 0.789, 0.6915, 0.9385], ["B", 0.5314, 0.448, 0.7478], ["O", 0.1781, 0.0473, 0.0312], ["O", 0.606, 0.1545, 0.4504], ["O", 0.6265, 0.9741, 0.6408], ["B", 0.7723, 0.159, 0.8291], ["B", 0.3246, 0.7223, 0.7618], ["B", 0.8638, 0.6186, 0.6006], ["O", 0.8297, 0.9659, 0.027], ["B", 0.0732, 0.2391, 0.9496], ["Mg", 0.5309, 0.0684, 0.7522], ["B", 0.6159, 0.8717, 0.5711], ["O", 0.0337, 0.2483, 0.3158], ["B", 0.4851, 0.6777, 0.1357], ["O", 0.4597, 0.3905, 0.1022], ["O", 0.7341, 0.4736, 0.0579], ["O", 0.5077, 0.5727, 0.1454], ["B", 0.7584, 0.0319, 0.089], ["O", 0.5315, 0.2241, 0.8694], ["O", 0.8143, 0.9361, 0.6942], ["B", 0.3042, 0.6297, 0.0564], ["O", 0.1149, 0.1744, 0.4958], ["O", 0.5729, 0.6434, 0.4132], ["B", 0.1652, 0.6937, 0.4196], ["B", 0.938, 0.6542, 0.8978], ["O", 0.634, 0.4095, 0.7272], ["B", 0.0215, 0.4808, 0.5999], ["O", 0.4479, 0.9515, 0.8101], ["B", 0.6404, 0.2396, 0.5167], ["O", 0.3186, 0.448, 0.6281], ["O", 0.7251, 0.23, 0.9101], ["O", 0.9935, 0.416, 0.5102], ["Mg", 0.6278, 0.6545, 0.5905], ["O", 0.8832, 0.7528, 0.8861], ["N", 0.462, 0.4658, 0.3964], ["O", 0.7581, 0.9203, 0.2761], ["O", 0.7034, 0.0758, 0.7902], ["B", 0.9819, 0.1316, 0.7803], ["O", 0.803, 0.1956, 0.3337], ["B", 0.0346, 0.1835, 0.4106], ["O", 0.2181, 0.661, 0.9898], ["N", 0.6496, 0.8718, 0.4477], ["O", 0.1821, 0.3072, 0.6303], ["O", 0.7368, 0.5576, 0.258], ["B", 0.109, 0.6289, 0.9935], ["B", 0.5578, 0.1824, 0.3409], ["O", 0.051, 0.8226, 0.7379], ["O", 0.7624, 0.5817, 0.6091], ["B", 0.916, 0.3205, 0.0636], ["B", 0.2287, 0.8368, 0.2641], ["B", 0.5636, 0.3544, 0.131], ["O", 0.5787, 0.7903, 0.6372], ["O", 0.4992, 0.277, 0.334], ["O", 0.8783, 0.1739, 0.8041], ["B", 0.7048, 0.4807, 0.178], ["B", 0.943, 0.9584, 0.0598], ["O", 0.8042, 0.1254, 0.1334], ["O", 0.7826, 0.0306, 0.4534], ["O", 0.5229, 0.8426, 0.9649], ["O", 0.0578, 0.6032, 0.0943], ["O", 0.0102, 0.9652, 0.9544], ["O", 0.6044, 0.2704, 0.066], ["Mg", 0.2914, 0.059, 0.1496], ["O", 0.3275, 0.5244, 0.0765], ["Mg", 0.2926, 0.4746, 0.4383], ["Mg", 0.1547, 0.3004, 0.1972], ["O", 0.6272, 0.4068, 0.2156], ["B", 0.5209, 0.3675, 0.4111], ["B", 0.6038, 0.7796, 0.0119], ["O", 0.4524, 0.0256, 0.1163], ["N", 0.3072, 0.2134, 0.4824], ["O", 0.3808, 0.7081, 0.0964], ["B", 0.3845, 0.186, 0.5617], ["O", 0.4634, 0.4019, 0.8315], ["N", 0.9339, 0.5428, 0.2574], ["B", 0.2073, 0.4089, 0.6852], ["O", 0.2196, 0.3977, 0.8161], ["B", 0.2451, 0.3198, 0.8929], ["N", 0.1726, 0.7679, 0.323], ["B", 0.1277, 0.979, 0.9578], ["O", 0.2901, 0.9032, 0.2032], ["O", 0.6453, 0.0208, 0.0753], ["O", 0.1841, 0.9131, 0.8749], ["O", 0.8332, 0.7175, 0.2791], ["O", 0.0505, 0.6418, 0.8843], ["N", 0.6912, 0.7275, 0.9764], ["O", 0.2706, 0.1807, 0.254], ["Mg", 0.9101, 0.8557, 0.2866]]}, "run_times": ["r²SCAN and HSE06 on the channel's crystal in our DFT code (4 atoms): 11 s on 16 vCPUs (Intel Xeon).", "melt, quench and vibrations of the glass with PET-MAD, 6 runs (140 atoms): 2,508 to 3,139 s each on 4 vCPUs (AMD EPYC).", "r²SCAN relaxation of the glass in our DFT code, 6 runs (140 atoms): 161 to 711 s each on 16 vCPUs (AMD EPYC, Intel Xeon).", "levels of the glass in our DFT code, once with HSE06 and twice with dielectric-dependent PBE0, 6 runs (140 atoms): 285 to 620 s each on 16 vCPUs (AMD EPYC, Intel Xeon).", "melt and quench of the insulator on the channel with PET-MAD, 10 runs (319 atoms): 1,240 to 3,210 s each on 16 vCPUs (AMD EPYC, Intel Xeon).", "r²SCAN relaxation of the stack in our DFT code, 10 runs (409 atoms): 488 to 840 s each on 16 vCPUs (AMD EPYC)."]}